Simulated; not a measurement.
{"formula": "YSc2Se4", "space_group": "Cmcm", "property": "relaxed structure and formation energy", "method": {"name": "r²SCAN", "program": "dft", "known_error": "On compounds other than oxides and halides in our tests, it missed measured formation enthalpies by 0.06 eV per atom and volumes by 1.6% on average. Its competing phases and elements may have used any of our builds. Put on one zero, their energies agreed within 0.13 meV per atom in nine of ten, but about one magnetic run in fifty ended in another state."}, "notes": ["A learned potential took the relaxation's first steps, and DFT finished it. No distortion of lower symmetry was looked for, except any that an order of spins or orbitals brings, so the crystal may be unstable against one.", "The hull is built from a list of measured and predicted phases of these elements, in the same method. Most of those were relaxed by a learned potential and then loosely by DFT, which in a few left the potential's cell as it was.", "In our tests the cohesive energies of 22 transition metals missed by 0.4 eV per atom on average, and a compound carries its elements' errors in proportion.", "The states at the Fermi level are averaged over about 0.1 eV.", "A label such as Se1 counts that element's sites, in the structure's order.", "The formation energy is relative to hcp Y (ferromagnetic in r²SCAN, unlike the real metal; the moments lower that metal by about 40 meV per Y atom), hcp Sc (ferromagnetic in r²SCAN, unlike the real metal; the moments lower that metal by about 40 meV per Sc atom) and trigonal Se."], "structure": {"cell": {"a": 3.849, "b": 12.736, "c": 13.302}, "sites": [["Y", "4c", 0, 0.1239, 0.25], ["Sc", "8f", 0, 0.3719, 0.0655], ["Se", "4a", 0, 0, 0], ["Se", "4c", 0, 0.4585, 0.25], ["Se", "8f", 0, 0.2731, 0.6177]], "relaxed_in": "r²SCAN", "before_relaxation": {"source": "a calculated one from the Alexandria database", "space_group": "Cmcm", "cell": {"a": 3.863, "b": 12.771, "c": 13.36}, "sites": [["Y", "4c", 0, 0.124, 0.25], ["Sc", "8f", 0, 0.3718, 0.0655], ["Se", "4a", 0, 0, 0], ["Se", "4c", 0, 0.4583, 0.25], ["Se", "8f", 0, 0.2734, 0.6179]]}}, "values": {"formation_energy_eV_per_atom": -2.009, "energy_above_hull_meV_per_atom": 30, "cohesive_energy_eV_per_atom": 5.19, "band_gap_eV": 0.0, "states_at_fermi_level_per_eV_per_atom": 0.47, "unenhanced_sommerfeld_coefficient_mJ_per_K2_per_mol_of_atoms": 1.12, "density_g_per_cm3": 5.04, "volume_Å3_per_atom": 23.29, "magnetic_order": "none", "dimensions_of_bonding": 3, "is_polar": false, "nearest_neighbours_Å": {"Sc–Se": 2.67, "Y–Se": 2.85}, "neighbours": {"Y": "8 Se (2 at 2.85, 4 at 2.92 and 2 at 3.68 Å) [1 more Se at 4.26 Å]", "Sc": "6 Se at 2.67 to 2.76 Å [ScSe₆ octahedron, angles 85 to 93°]", "Se1": "4 Sc at 2.67 Å and 2 Y at 3.68 Å", "Se2": "2 Sc at 2.69 Å and 2 Y at 2.85 Å", "Se3": "3 Sc (1 at 2.74 and 2 at 2.76 Å) and 2 Y at 2.92 Å"}, "shortest_distances_of_other_pairs_Å": {"Sc–Sc": 3.7, "Y–Y": 3.85}, "lowest_mixture_of_other_formulas": [{"formula": "Sc5Se6", "space_group": "C2/m", "share_of_atoms": 0.393, "formation_energy_eV_per_atom": -1.941, "structure_is_from": "Alexandria"}, {"formula": "Y2Se3", "space_group": "Fddd", "share_of_atoms": 0.357, "formation_energy_eV_per_atom": -2.198, "structure_is_from": "the Materials Project"}, {"formula": "Sc3Se4", "space_group": "C2/m", "share_of_atoms": 0.25, "formation_energy_eV_per_atom": -1.966, "structure_is_by_analogy": true}], "energy_above_that_mixture_meV_per_atom": 30}, "notes_on_the_results": {"notes": ["Through its 8 Se, Y shares faces with 2 Y, edges with 10 Sc, and corners with 2 Y and 4 Sc. Through its 6 Se, Sc shares edges with 5 Y and 5 Sc, and corners with 2 Y and 3 Sc (Sc–Se–Sc 132 to 180°).", "Another structure of this formula, one from Alexandria in space group P2/m, lies 27 meV per atom below the crystal. That structure has a formation energy of −2.036 eV per atom and 24.4 Å³ per atom, and is listed with 7 atoms in its primitive cell. On its own mesh of k-points, that structure's gap is zero in r²SCAN.", "No lower state came from starting with parallel spins."]}, "run_times": {"relaxation_and_ground_state": ["The learned potential PET-MAD, first guess at the structure, which DFT may not use (14 atoms): 15 s on 4 vCPUs (AMD EPYC).", "r²SCAN single point, 4 runs (14 atoms): from 15 s (96 k-points, light settings) to 33 s (96 k-points, spin-polarised, light settings) on 4 vCPUs (Intel Xeon), summing to 1.8 min.", "r²SCAN single point (14 atoms, 324 k-points): 25 s on 16 vCPUs (Intel Xeon).", "r²SCAN relaxation (14 atoms, 180 k-points, 5 steps): 30 s on 16 vCPUs (Intel Xeon).", "r²SCAN single point with band energies (14 atoms, 180 k-points, bands at 150 k-points): 30 s on 16 vCPUs (Intel Xeon).", "Together these used 31 vCPU-minutes."]}}